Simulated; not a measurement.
{"material": "monolayer SnS₂ on Zr(0001)", "family": "contacts to monolayer semiconductors", "design": {"channel": "SnS2", "contact": "Zr", "face": null}, "system": "monolayer SnS₂ on Zr(0001)", "channel": "SnS₂", "contact": "Zr", "contact_structure": "hcp", "contact_face": "(0001)", "method": "One unstrained sheet on a slab of the contact, relaxed in r²SCAN+rVV10 by our DFT code, with 0.1 eV of Gaussian smearing, from a structure that the learned potential PET-MAD had chosen and relaxed. The free sheet's HSE06 band edges, with spin–orbit shifts from r²SCAN in VASP, are placed by the electrostatic potential at the sheet's innermost atoms. The values are the cells' weighted mean.", "check_against_measurements": {"summary": "Against published spectra of 18 monolayers on clean conductors (such as those of Bruix et al.), hole barriers were 0.20 eV off (root mean square, and 0.64 at worst), and the change from one channel to another 0.13 eV off, while three monolayer transistors' electron barriers (Xing et al. and Liu et al.) were 0.16 to 0.63 eV under the calculated ones. The change from one contact to another is much less sure: in those spectra it was 0.23 eV off, no better than predicting no change (0.20), and in devices, mostly of thicker flakes that were calculated as one sheet, it was 0.34 eV off against 0.42, a gain that rests on one laboratory's series, with only 5 of 14 large calculated changes measured at half their size or more. One more measured contact gave no result, as its relaxation didn't settle. A later comparison, with one spectrum each of MoSSe, WSSe, PtTe₂, phosphorene, arsenene and PbI₂ (such as that of Sakano et al.), was worse: their hole barriers were 0.38 eV off (0.73 for phosphorene), and a change of channel 0.41 eV, against 0.73 for predicting none. Beyond those, only the dichalcogenides of Mo and W, PtSe₂, InSe and GaSe were compared. The other properties, the metallic compounds and most of the other contacts weren't.", "properties": {"electron barrier": {"bar": "missed, with an error of 0.23 eV in a change of contact in spectra, against 0.20 for predicting no change, though it met the bar in devices and, over all the spectra, for a change of channel", "least_change_taken_as_resolved": "0.45 eV"}, "hole barrier": {"bar": "missed, with an error of 0.23 eV in a change of contact in spectra, against 0.20 for predicting no change, though it met the bar in devices and, over all the spectra, for a change of channel", "least_change_taken_as_resolved": "0.45 eV"}}, "failed": {"a barrier's change between two contacts, against spectra": "an error in a change of 0.23 eV, against a bar of 0.40 and 0.20 for predicting no change, though it beat that against devices"}}, "limits": "This is an ideal, clean and static contact to an undoped sheet, unlike a metal that is evaporated straight onto one. The free sheet's edges are moved rigidly, which leaves out the contact's screening of the gap and the mixing of their states. Barriers read from transistors can be far lower. Only pure Fe, Co and Ni have spin, and no charge density wave is looked for, though a contact's free top layer can relax into one. The sheet can shift one thin slab's work function by up to about 0.3 eV.", "caution": "Some of these results are doubtful; see the notes after them.", "definitions": "The electron barrier is the sheet's conduction edge less the Fermi level, and the hole barrier the Fermi level less its valence edge. The spacing is between the two facing planes of atoms. The work of separation parts the two without letting either relax.", "free_sheet": {"structure": "1T", "lattice_A": [3.655, 3.655], "ionisation_energy_eV": 7.399, "electron_affinity_eV": 4.935}, "values": {"electron_barrier_eV": 1.233, "hole_barrier_eV": 1.23, "work_function_of_slab_underside_eV": 4.37, "vacuum_level_change_on_adding_sheet_eV": 1.833, "rigid_work_of_separation_J_per_m2": 8.206, "spacing_between_outer_planes_A": 1.681}, "cells": [{"contact_thickness": "4 planes", "contact_strains": [-0.0031, -0.0031], "area_A2": 80.99, "weight": 0.5, "values": {"electron_barrier_eV": 1.246, "hole_barrier_eV": 1.218, "work_function_of_slab_underside_eV": 4.363, "vacuum_level_change_on_adding_sheet_eV": 1.856, "rigid_work_of_separation_J_per_m2": 8.208, "spacing_between_outer_planes_A": 1.68}, "largest_force_eV_per_A": 0.022, "structure_from_learned_potential": {"cell_A": [[-1.828, 9.496, 0.0], [-7.31, -6.331, 0.0], [0.0, 0.0, 28.088]], "symbols": ["Sn", "S", "S", "Sn", "S", "S", "Sn", "S", "S", "Sn", "S", "S", "Sn", "S", "S", "Sn", "S", "S", "Sn", "S", "S", "Zr", "Zr", "Zr", "Zr", "Zr", "Zr", "Zr", "Zr", "Zr", "Zr", "Zr", "Zr", "Zr", "Zr", "Zr", "Zr", "Zr", "Zr", "Zr", "Zr", "Zr", "Zr", "Zr", "Zr", "Zr", "Zr", "Zr", "Zr", "Zr", "Zr", "Zr", "Zr", "Zr", "Zr", "Zr", "Zr"], "positions_A": [[-6.198, -3.549, 19.356], [-6.057, -1.401, 20.767], [-4.258, -2.46, 16.382], [-8.02, -0.296, 19.544], [-7.913, 1.761, 21.088], [-6.597, 0.274, 16.309], [-4.228, -0.243, 19.382], [-4.255, 1.72, 21.066], [-1.249, 1.413, 16.298], [-6.082, 2.689, 19.533], [-6.111, 4.951, 20.745], [-4.243, 2.495, 16.295], [-0.508, -0.294, 19.55], [-0.567, 1.791, 21.058], [1.852, 0.491, 16.306], [-2.433, 2.816, 19.642], [-2.479, 4.943, 21.065], [-1.806, 4.545, 16.292], [-4.166, 5.919, 19.371], [-4.27, 8.06, 20.791], [-2.561, 7.696, 16.306], [-1.198, 6.342, 14.671], [-3.632, 4.221, 14.636], [-0.615, 3.153, 14.638], [-6.097, 2.125, 14.67], [-3.045, 1.072, 14.642], [0.004, -0.012, 14.671], [-5.456, -1.078, 14.646], [-4.294, 7.382, 14.635], [-6.688, 5.314, 14.637], [-7.31, -1.407, 12.081], [-2.437, 2.814, 12.081], [-6.701, -4.572, 12.081], [-4.874, 0.703, 12.081], [-1.828, -0.352, 12.081], [-7.92, 1.759, 12.081], [-4.264, -2.462, 12.081], [-3.046, 5.979, 12.081], [-5.483, 3.869, 12.081], [-1.218, 6.331, 9.429], [-3.655, 4.221, 9.429], [-0.609, 3.166, 9.429], [-6.092, 2.11, 9.429], [-3.046, 1.055, 9.429], [0.0, 0.0, 9.429], [-5.483, -1.055, 9.429], [-4.264, 7.386, 9.429], [-6.701, 5.276, 9.429], [-7.31, -1.407, 7.0], [-2.437, 2.814, 7.0], [-6.701, -4.572, 7.0], [-4.874, 0.703, 7.0], [-1.828, -0.352, 7.0], [-7.92, 1.759, 7.0], [-4.264, -2.462, 7.0], [-3.046, 5.979, 7.0], [-5.483, 3.869, 7.0]]}, "structure_after_dft": {"cell_A": [[-1.828, 9.496, 0.0], [-7.31, -6.331, 0.0], [0.0, 0.0, 28.088]], "symbols": ["Sn", "S", "S", "Sn", "S", "S", "Sn", "S", "S", "Sn", "S", "S", "Sn", "S", "S", "Sn", "S", "S", "Sn", "S", "S", "Zr", "Zr", "Zr", "Zr", "Zr", "Zr", "Zr", "Zr", "Zr", "Zr", "Zr", "Zr", "Zr", "Zr", "Zr", "Zr", "Zr", "Zr", "Zr", "Zr", "Zr", "Zr", "Zr", "Zr", "Zr", "Zr", "Zr", "Zr", "Zr", "Zr", "Zr", "Zr", "Zr", "Zr", "Zr", "Zr"], "positions_A": [[-6.166, -3.533, 19.357], [-6.057, -1.394, 20.782], [-4.262, -2.46, 16.381], [-7.992, -0.308, 19.496], [-7.914, 1.761, 21.026], [-6.58, 0.241, 16.349], [-4.236, -0.272, 19.352], [-4.243, 1.721, 20.991], [-1.257, 1.426, 16.325], [-6.084, 2.729, 19.496], [-6.11, 4.947, 20.784], [-4.227, 2.49, 16.326], [-0.528, -0.301, 19.495], [-0.578, 1.794, 20.993], [1.868, 0.513, 16.349], [-2.431, 2.816, 19.541], [-2.474, 4.933, 20.991], [-1.82, 4.531, 16.326], [-4.206, 5.921, 19.353], [-4.265, 8.061, 20.778], [-2.592, 7.693, 16.349], [-1.208, 6.334, 14.717], [-3.651, 4.232, 14.637], [-0.6, 3.16, 14.636], [-6.095, 2.119, 14.718], [-3.054, 1.055, 14.636], [-0.002, -0.006, 14.717], [-5.459, -1.078, 14.64], [-4.295, 7.382, 14.64], [-6.688, 5.309, 14.639], [-7.31, -1.407, 12.084], [-2.437, 2.814, 12.084], [-6.701, -4.572, 12.084], [-4.874, 0.703, 12.084], [-1.828, -0.352, 12.084], [-7.92, 1.759, 12.084], [-4.264, -2.462, 12.084], [-3.046, 5.979, 12.084], [-5.483, 3.869, 12.084], [-1.218, 6.331, 9.455], [-3.655, 4.221, 9.455], [-0.609, 3.166, 9.455], [-6.092, 2.11, 9.455], [-3.046, 1.055, 9.455], [0.0, 0.0, 9.455], [-5.483, -1.055, 9.455], [-4.264, 7.386, 9.455], [-6.701, 5.276, 9.455], [-7.31, -1.407, 7.013], [-2.437, 2.814, 7.013], [-6.701, -4.572, 7.013], [-4.874, 0.703, 7.013], [-1.828, -0.352, 7.013], [-7.92, 1.759, 7.013], [-4.264, -2.462, 7.013], [-3.046, 5.979, 7.013], [-5.483, 3.869, 7.013]]}}, {"contact_thickness": "5 planes", "contact_strains": [-0.0031, -0.0031], "area_A2": 80.99, "weight": 0.5, "values": {"electron_barrier_eV": 1.22, "hole_barrier_eV": 1.243, "work_function_of_slab_underside_eV": 4.378, "vacuum_level_change_on_adding_sheet_eV": 1.809, "rigid_work_of_separation_J_per_m2": 8.204, "spacing_between_outer_planes_A": 1.683}, "largest_force_eV_per_A": 0.038, "structure_from_learned_potential": {"cell_A": [[-1.828, 9.496, 0.0], [-7.31, -6.331, 0.0], [0.0, 0.0, 30.691]], "symbols": ["Sn", "S", "S", "Sn", "S", "S", "Sn", "S", "S", "Sn", "S", "S", "Sn", "S", "S", "Sn", "S", "S", "Sn", "S", "S", "Zr", "Zr", "Zr", "Zr", "Zr", "Zr", "Zr", "Zr", "Zr", "Zr", "Zr", "Zr", "Zr", "Zr", "Zr", "Zr", "Zr", "Zr", "Zr", "Zr", "Zr", "Zr", "Zr", "Zr", "Zr", "Zr", "Zr", "Zr", "Zr", "Zr", "Zr", "Zr", "Zr", "Zr", "Zr", "Zr", "Zr", "Zr", "Zr", "Zr", "Zr", "Zr", "Zr", "Zr", "Zr"], "positions_A": [[-6.199, -3.544, 21.957], [-6.058, -1.399, 23.372], [-4.257, -2.459, 18.982], [-8.019, -0.293, 22.147], [-7.914, 1.765, 23.691], [-6.595, 0.274, 18.91], [-4.23, -0.241, 21.986], [-4.256, 1.724, 23.666], [-1.25, 1.414, 18.898], [-6.084, 2.692, 22.134], [-6.114, 4.953, 23.347], [-4.244, 2.498, 18.895], [-0.51, -0.292, 22.152], [-0.569, 1.795, 23.656], [1.852, 0.491, 18.907], [-2.436, 2.82, 22.24], [-2.479, 4.945, 23.667], [-1.806, 4.546, 18.893], [-4.167, 5.923, 21.976], [-4.272, 8.064, 23.396], [-2.56, 7.699, 18.906], [-1.197, 6.343, 17.273], [-3.632, 4.222, 17.235], [-0.617, 3.153, 17.236], [-6.098, 2.126, 17.27], [-3.046, 1.073, 17.242], [0.004, -0.01, 17.271], [-5.456, -1.078, 17.244], [-4.292, 7.383, 17.236], [-6.688, 5.315, 17.239], [-7.31, -1.407, 14.679], [-2.437, 2.814, 14.679], [-6.701, -4.572, 14.679], [-4.874, 0.703, 14.679], [-1.828, -0.352, 14.679], [-7.92, 1.759, 14.679], [-4.264, -2.462, 14.679], [-3.046, 5.979, 14.679], [-5.483, 3.869, 14.679], [-1.218, 6.331, 12.063], [-3.655, 4.221, 12.063], [-0.609, 3.166, 12.063], [-6.092, 2.11, 12.063], [-3.046, 1.055, 12.063], [0.0, 0.0, 12.063], [-5.483, -1.055, 12.063], [-4.264, 7.386, 12.063], [-6.701, 5.276, 12.063], [-7.31, -1.407, 9.439], [-2.437, 2.814, 9.439], [-6.701, -4.572, 9.439], [-4.874, 0.703, 9.439], [-1.828, -0.352, 9.439], [-7.92, 1.759, 9.439], [-4.264, -2.462, 9.439], [-3.046, 5.979, 9.439], [-5.483, 3.869, 9.439], [-1.218, 6.331, 7.0], [-3.655, 4.221, 7.0], [-0.609, 3.166, 7.0], [-6.092, 2.11, 7.0], [-3.046, 1.055, 7.0], [0.0, 0.0, 7.0], [-5.483, -1.055, 7.0], [-4.264, 7.386, 7.0], [-6.701, 5.276, 7.0]]}, "structure_after_dft": {"cell_A": [[-1.828, 9.496, 0.0], [-7.31, -6.331, 0.0], [0.0, 0.0, 30.691]], "symbols": ["Sn", "S", "S", "Sn", "S", "S", "Sn", "S", "S", "Sn", "S", "S", "Sn", "S", "S", "Sn", "S", "S", "Sn", "S", "S", "Zr", "Zr", "Zr", "Zr", "Zr", "Zr", "Zr", "Zr", "Zr", "Zr", "Zr", "Zr", "Zr", "Zr", "Zr", "Zr", "Zr", "Zr", "Zr", "Zr", "Zr", "Zr", "Zr", "Zr", "Zr", "Zr", "Zr", "Zr", "Zr", "Zr", "Zr", "Zr", "Zr", "Zr", "Zr", "Zr", "Zr", "Zr", "Zr", "Zr", "Zr", "Zr", "Zr", "Zr", "Zr"], "positions_A": [[-6.164, -3.53, 21.918], [-6.058, -1.391, 23.346], [-4.264, -2.461, 18.974], [-7.992, -0.3, 22.06], [-7.916, 1.763, 23.6], [-6.582, 0.242, 18.936], [-4.238, -0.272, 21.913], [-4.242, 1.725, 23.546], [-1.256, 1.419, 18.924], [-6.092, 2.731, 22.062], [-6.112, 4.949, 23.35], [-4.235, 2.49, 18.925], [-0.525, -0.304, 22.059], [-0.582, 1.797, 23.549], [1.864, 0.51, 18.936], [-2.432, 2.818, 22.094], [-2.474, 4.932, 23.547], [-1.818, 4.534, 18.925], [-4.21, 5.924, 21.915], [-4.267, 8.063, 23.342], [-2.591, 7.691, 18.936], [-1.209, 6.332, 17.302], [-3.648, 4.228, 17.233], [-0.606, 3.157, 17.233], [-6.097, 2.119, 17.303], [-3.055, 1.058, 17.232], [-0.004, -0.008, 17.302], [-5.459, -1.08, 17.227], [-4.297, 7.379, 17.226], [-6.69, 5.309, 17.226], [-7.31, -1.407, 14.683], [-2.437, 2.814, 14.683], [-6.701, -4.572, 14.683], [-4.874, 0.703, 14.683], [-1.828, -0.352, 14.683], [-7.92, 1.759, 14.683], [-4.264, -2.462, 14.683], [-3.046, 5.979, 14.683], [-5.483, 3.869, 14.683], [-1.218, 6.331, 12.089], [-3.655, 4.221, 12.089], [-0.609, 3.166, 12.089], [-6.092, 2.11, 12.089], [-3.046, 1.055, 12.089], [0.0, 0.0, 12.089], [-5.483, -1.055, 12.089], [-4.264, 7.386, 12.089], [-6.701, 5.276, 12.089], [-7.31, -1.407, 9.48], [-2.437, 2.814, 9.48], [-6.701, -4.572, 9.48], [-4.874, 0.703, 9.48], [-1.828, -0.352, 9.48], [-7.92, 1.759, 9.48], [-4.264, -2.462, 9.48], [-3.046, 5.979, 9.48], [-5.483, 3.869, 9.48], [-1.218, 6.331, 7.042], [-3.655, 4.221, 7.042], [-0.609, 3.166, 7.042], [-6.092, 2.11, 7.042], [-3.046, 1.055, 7.042], [0.0, 0.0, 7.042], [-5.483, -1.055, 7.042], [-4.264, 7.386, 7.042], [-6.701, 5.276, 7.042]]}}], "notes_on_the_results": {"notes": ["a bond in the sheet has changed by over 10%, so the barriers only say where the free sheet's edges would lie"]}, "run_times": ["starting structure from the learned potential PET-MAD, 2 runs (57 to 66 atoms): 72 to 85 s each on 16 vCPUs (AMD EPYC).", "r²SCAN+rVV10 relaxation in our DFT code, 2 runs (57 to 66 atoms): 303 to 343 s each on 16 vCPUs (Intel Xeon).", "r²SCAN+rVV10 single point in our DFT code, 2 runs (57 to 66 atoms): 206 to 228 s each on 16 vCPUs (AMD EPYC).", "r²SCAN+rVV10 single points on the whole and its two parts in our DFT code, 2 runs (57 to 66 atoms): 156 to 202 s each on 16 vCPUs (AMD EPYC)."]}